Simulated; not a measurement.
{"defect": "a vacancy of O", "passivant": "2 Cl", "place": "0.3 Å into the Si₀.₇₅Ge₀.₂₅ from interface 1, strained Si₀.₇₅Ge₀.₂₅(001) under SiO₂", "stack": "SiO₂ on strained Si₀.₇₅Ge₀.₂₅(001)", "series": ["the passivants of one O vacancy (at O208, a vacancy of O) in a stack of SiO₂ on strained Si₀.₇₅Ge₀.₂₅(001), by the passivant"], "model": "The clean cell has 208 atoms and is 10.9 × 10.9 Å in the plane. It repeats 18 Å of Si₀.₇₅Ge₀.₂₅ and 12 Å of amorphous SiO₂, with no vacuum. In the plane the Si₀.₇₅Ge₀.₂₅ has r²SCAN's lattice constant of Si (a = 5.444 Å). The alloy is ordered, but its atoms that bond to the film's anions are all Si, and so are those that bear H. Its band edges are those of a 16-atom cell of another order, which in r²SCAN lay within 0.06 eV (about 10% of the gap) of the mean of six random 64-atom ones. The film is one small, fully bonded network of about 2.2 g/cm³, which stands in for the glass. The channel's atoms with one, two and three bonds to O number 2, 5 and 2 at interface 1, and 2, 5 and 0 at interface 2. The cell has the bonds of a model of SiO₂ on Si(001). That is one of 48 networks that were annealed by switching bonds under a model of springs, with six H atoms on chosen sorts of site. The learned potential PET-MAD relaxed the lowest, and r²SCAN chose among eight for a low energy, a clean gap, a small field in the channel and a usual density. The cell was aged until 47 anneals and pushes with PET-MAD proposed nothing that r²SCAN put 0.01 eV lower. r²SCAN then relaxed its atoms and its period. A real interface has many local structures, and this is only one. The disorder of so small a cell leaves a built-in field of about 0.5 V/nm in the film, in HSE06, which shifts its levels with depth. The alloy's order has two planes of pure Si and two of half Ge in turn, which a trend with depth will follow. The three planes beside interface 2 have no Ge.", "method": "Plane-wave PAW DFT in our DFT code, with waves that fade out about a cutoff of 510 eV and end at 561, the one k-point (¼, ¼, ¼) and 0.01 eV of Gaussian smearing. The meta-GGA r²SCAN and the screened hybrid HSE06 each relaxed all the atoms, at a fixed lattice. The learned potential PET-MAD, which knows no charge, relaxed 46 starts of the bare defect and 54 with the passivant, and proposed their forms. Rough neutral single points, and then the relaxed states' orbitals, suggested which charges could be stable with the Fermi level between about -1.6 and 2.5 eV on HSE06's scale below. No charge past ±4 was tried, nor past ±2 in a cell that differs from the clean one only by an O atom or an added H. r²SCAN relaxed the likeliest forms, and any that were built by rule, with the charge +2, +1 or 0 when bare and +2, +1 or 0 with the passivant. In each charge that the bare defect or the passivated one held, it also relaxed any new form among the lowest two that another learned potential found from those forms and 32 or more distortions. For the bare and the passivated defect that search had two rounds, whose starts and forms are counted together, repeats included. The second had more and other distortions, and handed up to twice as many forms to r²SCAN. HSE06 relaxed the lowest of them, and further starts. Each charge's lowest state was then solved again with a free spin and a search for lower electronic states. A charge counts only if it stays at the defect, and its periodic images are removed by this study's own solution of Komsa and Pasquarello's model for layered dielectrics. The single points are only of the charges that HSE06 holds. So small a cell can't show a shallow level. A layer's band edges are calculated apart, in the same functional on a k-mesh, and lined up by the potential at its inner atoms. They are the bulk material's, and lack a thin layer's confinement, though a monolayer's are those of the lone sheet. A crystal's have r²SCAN's shift from spin–orbit coupling, which nothing else has, and a glass's lie in the tails of its bands. No energy has vibrations or temperature.", "known_errors": "Against 10 measured activation energies of H₂'s reaction with dangling bonds and of the H's loss, with zero-point terms, HSE06 was 0.35 eV off on average (16% of their size). That missed our marks, but beat predicting no change between like cases. The others' mean misses were: HISS 0.36 eV (17%), r²SCAN 0.39 eV (18%). At the Si and Ge of a channel, its barriers counted from H₂ in the gas were on average 0.33 eV too low (21%), and its energies to free an H atom 0.48 eV too high (18%). Some of the measured barriers count from H₂ dissolved in the oxide, which could move that first error by 0.1 eV (6%) either way. Those are all in Si, SiGe, SiC or SiO₂, and no other material's, passivant's or step's energy was checked. r²SCAN's anharmonic X–H stretches were on average 2.6% from 12 measured ones, some of them on free surfaces. That failed our check, as it did no better between like cases than predicting no change. Against 10 measured levels of dangling bonds at Si and SiC under SiO₂, HSE06 was 0.58 eV off on average (28% of the gap). That failed our check, as it did no better between like cases than predicting no change. On Si its +1/0 levels were on average 0.31 eV too low (28%), and its 0/−1 levels 0.13 eV too high (12%). On SiC those of a C adatom over a second-layer C, which may not be the measured centre, were 2.01 eV too high (62%). Against 46 measured levels of main-group defects in bulk crystals, placed in the middle of such stacks' channels, HSE06 gave a value for 43, and was 0.13 eV off on average (7% of the gap). That missed our marks, but beat predicting no change between like cases. Against 24 measured levels of transition metals placed likewise, HSE06 was 0.18 eV off on average (13% of the gap). That passed our check. Against 9 measured levels in insulators, which are less surely assigned, HSE06 gave a value for 7, and was 0.54 eV off on average (8% of the insulator's calculated gap), mostly too low. That missed our marks, but beat predicting no change between like cases. Against 36 measured valence offsets at insulators, HSE06 was 0.73 eV off on average (36% of their size), mostly too low. That missed our marks, but beat predicting no change between like cases. HSE06's isotropic hyperfine couplings were a median of 22% from 9 measured ones. That missed our marks, but beat predicting no change between like cases. A 4×4 k-mesh moved r²SCAN's formation energies of seven defects by up to 0.03 eV (about 1%) in a stack on Si that is 12 Å wide, and a Si vacancy's by 0.18 eV (about 5%) in one of 11 Å. The search for forms had one round unless the method says two, and it can miss a lower one, above all in a glass. After one round, a harder search put some charge over 0.1 eV lower in r²SCAN in 18 of 70 random defects, by 0.55 eV on average (19% of those formation energies) and up to 1.3. After two, a third round did so in 8 of 50 others, by 0.47 eV on average (23% of those formation energies) and up to 1.0. A state with fewer than two unpaired electrons had our DFT code's light search for lower electronic states, and its standard one lowered none of 180 such states. In 139 defects, VASP's r²SCAN levels on the same structures differed by 0.02 eV on average (0.8% of the first layer's HSE06 gap). In 73 cases drawn at random, a wider search from another seed found a passivated form over 0.1 eV lower in r²SCAN for 21, by up to 3.44 eV (74% of its binding energy). In 69 cases, VASP's r²SCAN binding energy on the same structures differed by 0.03 eV on average (0.5%).", "notes": ["Bare: Other charges were tried only in r²SCAN, which gave none that HSE06 took up. This cell can't show a shallow level.", "With the passivant: In HSE06's charge +1 the defect's rebonding has left Si94 short of a bond, about 5 Å away and 2.4 Å into the Si₀.₇₅Ge₀.₂₅ from interface 1, strained Si₀.₇₅Ge₀.₂₅(001) under SiO₂. In charge +1 an unpaired electron is centred there. A carrier on such an atom counts as staying at the defect, but the place given and the model of the images don't follow it there. ", "With the passivant: The defect may have further levels in its own layer's wider gap, since a charge whose orbital lies in the bands of Si₀.₇₅Ge₀.₂₅ can't be kept on it here.", "With the passivant: At a level outside the gap of Si₀.₇₅Ge₀.₂₅, one of the two charges would in time give its carrier to those bands. It stays at the defect here, since this thin cell's gap is wider or its own atoms hold it."], "conventions": "Edges, levels and orbitals count from each functional's own valence edge of Si₀.₇₅Ge₀.₂₅, where that layer comes nearest to the bare defect. A built-in field makes that edge vary with depth, which moves any energy that changes the charge. A binding energy is what it takes to remove the passivant, and a reaction energy is negative where passivation gives energy off. An energy at an edge or at mid-gap has the Fermi level there in Si₀.₇₅Ge₀.₂₅, and each defect in its lowest held charge. Atoms keep their numbers in the clean stack, added ones follow those, and z runs across the layers. Each near atom is at its periodic image nearest the defect, so a bond may cross the cell's edge. An IAO charge is an atom's charge in our DFT code's intrinsic atomic orbitals.", "band_edges_eV": {"HSE06": {"Si₀.₇₅Ge₀.₂₅": {"valence": 0.0, "conduction": 0.91}, "amorphous SiO₂": {"valence": -3.75, "conduction": 3.72}}, "HISS": {"Si₀.₇₅Ge₀.₂₅": {"valence": 0.0, "conduction": 1.17}, "amorphous SiO₂": {"valence": -4.27, "conduction": 4.27}}, "TASK": {"Si₀.₇₅Ge₀.₂₅": {"valence": 0.0, "conduction": 0.84}, "amorphous SiO₂": {"valence": -3.57, "conduction": 4.93}}, "r²SCAN": {"Si₀.₇₅Ge₀.₂₅": {"valence": 0.0, "conduction": 0.57}, "amorphous SiO₂": {"valence": -3.15, "conduction": 3.21}}, "G₀W₀ from HSE06, in the bulk crystal, on HSE06's scale, with no like correction to the defect's levels": {"known_error": "G₀W₀'s edges aren't shown to be better than the hybrids'. It has no vertex terms or vibrations, its gap of Si is 1.41 eV, or 26% over the 1.12 measured at room temperature, and a start from r²SCAN made seven crystals' gaps 6 to 15% narrower.", "Si₀.₇₅Ge₀.₂₅": {"valence": -0.55, "conduction": 0.63}}}, "binding_energy_eV": {"against 2 free Cl atoms": {"with both in charge 0": {"HSE06": 4.39, "HISS": 4.52, "r²SCAN": 4.8}, "at the valence edge": {"HSE06": 4.39, "HISS": 4.52, "r²SCAN": 4.8}, "at mid-gap": {"HSE06": 4.39, "HISS": 4.52, "r²SCAN": 4.8}, "at the conduction edge": {"HSE06": 4.39, "HISS": 4.52, "r²SCAN": 4.8}}}, "reaction_energy_at_mid-gap_eV": {"exchanging atoms with Cl₂ molecules": {"HSE06": -1.78, "HISS": -2.11, "r²SCAN": -2.21}, "from 2 HCl, giving off H₂": {"HSE06": 0.18, "HISS": -0.07, "r²SCAN": -0.27}}, "effect on the gap of Si₀.₇₅Ge₀.₂₅": {"bare, it is neutral across the gap; with the passivant, it is neutral across the gap": ["HSE06", "HISS", "TASK", "r²SCAN"]}, "lowest_held_charges_as_the_Fermi_level_rises_through_that_gap": {"bare": {"HSE06": ["0"], "HISS": ["0"], "TASK": ["0"], "r²SCAN": ["0"]}, "passivated": {"HSE06": ["0"], "HISS": ["0"], "TASK": ["0"], "r²SCAN": ["0"]}}, "charge_transition_levels_eV": {"bare": "No deep level was found.", "passivated": {"+2/+1, which are never the lowest together in HSE06": {"HSE06": -0.07, "HISS": 0.01, "TASK": -0.3, "r²SCAN": -0.29}, "+2/0": {"HSE06": -0.38, "HISS": -0.24, "TASK": -0.62, "r²SCAN": -0.58}, "+1/0, which are never the lowest together in HSE06": {"HSE06": -0.69, "HISS": -0.49, "TASK": -0.93, "r²SCAN": -0.86}}}, "agreement_of_the_functionals": {"spread_of_the_binding_energy_at_mid-gap": "0.41 eV, or 9% of HSE06's binding energy", "all_give_the_reaction_with_the_elements_one_sign": true}, "bare_at_mid-gap_in_HSE06": [{"charge": "0", "net_spin_moment_mu_B": 0, "atoms": [{"atom": "Si99", "bonds_angstrom": {"O190": 1.657, "Si92": 2.364, "Ge91": 2.4, "Si98": 2.597}, "bond_angles_degrees": [99.2, 102.8, 105.1, 107.9, 111.4, 128.0], "iao_charge": 0.58, "iao_charge_in_the_clean_stack": 1.11}, {"atom": "Si98", "bonds_angstrom": {"O203": 1.659, "Ge95": 2.323, "Si90": 2.325, "Si99": 2.597}, "bond_angles_degrees": [97.2, 101.6, 107.9, 109.1, 111.8, 129.1], "iao_charge": 0.58, "iao_charge_in_the_clean_stack": 1.08}], "distances_across_the_defect_angstrom": {"Si99–Si98": 2.6}, "new_bonds_angstrom": {"Si98–Si99": 2.6}, "largest_move_of_a_host_atom_angstrom": {"within 5 Å": 0.28, "beyond": 0.21}, "included_correction_for_periodic_images_eV": 0.0}], "passivated_in_HSE06": [{"charge": "+2", "net_spin_moment_mu_B": 0, "atoms": [{"atom": "Cl209", "bonds_angstrom": {"Si99": 2.21, "Si98": 2.24}, "bond_angles_degrees": [113.6], "iao_charge": -0.09}, {"atom": "Cl210", "bonds_angstrom": {"Si102": 2.034}, "iao_charge": -0.18}, {"atom": "Si99", "bonds_angstrom": {"O190": 1.6, "Cl209": 2.21, "Si92": 2.318, "Ge91": 2.352}, "bond_angles_degrees": [93.6, 108.6, 110.4, 111.5, 115.1, 116.0], "iao_charge": 0.86, "iao_charge_in_the_clean_stack": 1.11}, {"atom": "Si98", "bonds_angstrom": {"O203": 1.601, "Cl209": 2.24, "Ge95": 2.273, "Si90": 2.295}, "bond_angles_degrees": [95.1, 100.6, 109.0, 110.6, 113.1, 123.6], "iao_charge": 0.83, "iao_charge_in_the_clean_stack": 1.08}, {"atom": "Si94", "bonds_angstrom": {"H109": 1.672, "Si86": 2.346, "Si85": 2.346, "Si101": 2.352}, "bond_angles_degrees": [87.4, 105.7, 108.2, 112.2, 115.5, 124.1], "iao_charge": 0.1, "iao_charge_in_the_clean_stack": -0.12}, {"atom": "Si102", "bonds_angstrom": {"H109": 1.615, "Cl210": 2.034, "Si97": 2.332, "Ge91": 2.35}, "bond_angles_degrees": [89.7, 106.2, 106.4, 113.9, 117.1, 121.7], "iao_charge": 0.41, "iao_charge_in_the_clean_stack": 0.02}], "distances_across_the_defect_angstrom": {"Si99–Si98": 3.72}, "new_bonds_angstrom": {"Si94–H109": 1.67, "Si98–Cl209": 2.24, "Si99–Cl209": 2.21, "Si102–Cl210": 2.03}, "broken_bonds_angstrom": {"Si94–Si102": 2.99}, "largest_move_of_a_host_atom_angstrom": {"within 5 Å": 1.77, "beyond": 0.3}, "included_correction_for_periodic_images_eV": 0.06}, {"charge": "+1", "net_spin_moment_mu_B": 1, "atoms": [{"atom": "Cl209", "bonds_angstrom": {"Si98": 2.221, "Si99": 2.222}, "bond_angles_degrees": [115.6], "iao_charge": -0.09}, {"atom": "Cl210", "bonds_angstrom": {"Si102": 2.091}, "iao_charge": -0.28}, {"atom": "Si99", "bonds_angstrom": {"O190": 1.607, "Cl209": 2.222, "Si92": 2.311, "Ge91": 2.358}, "bond_angles_degrees": [94.7, 103.5, 111.2, 113.6, 114.4, 116.5], "iao_charge": 0.84, "iao_charge_in_the_clean_stack": 1.11}, {"atom": "Si98", "bonds_angstrom": {"O203": 1.605, "Cl209": 2.221, "Ge95": 2.272, "Si90": 2.3}, "bond_angles_degrees": [94.7, 102.5, 106.0, 110.1, 113.5, 124.8], "iao_charge": 0.82, "iao_charge_in_the_clean_stack": 1.08}, {"atom": "Si94", "bonds_angstrom": {"Si86": 2.314, "Si85": 2.327, "Si101": 2.336}, "bond_angles_degrees": [106.3, 115.1, 119.5], "iao_charge": -0.12, "iao_charge_in_the_clean_stack": -0.12}, {"atom": "Si102", "bonds_angstrom": {"H109": 1.467, "Cl210": 2.091, "Si97": 2.31, "Ge91": 2.366}, "bond_angles_degrees": [87.3, 104.0, 108.3, 114.3, 116.5, 120.5], "iao_charge": 0.31, "iao_charge_in_the_clean_stack": 0.02}], "distances_across_the_defect_angstrom": {"Si99–Si98": 3.76}, "new_bonds_angstrom": {"Si98–Cl209": 2.22, "Si99–Cl209": 2.22, "Si102–Cl210": 2.09}, "broken_bonds_angstrom": {"Si94–Si102": 3.05}, "largest_move_of_a_host_atom_angstrom": {"within 5 Å": 0.96, "beyond": 0.33}, "hirshfeld_spins": {"Si94": 0.44, "Si102": 0.1}, "hyperfine_couplings_MHz": [{"atom": "Si94", "isotope": "Si-29", "isotropic": -182.7, "principal_values": [-307.3, -120.6, -120.1]}, {"atom": "Si102", "isotope": "Si-29", "isotropic": -101.8, "principal_values": [-108.8, -100.2, -96.5]}, {"atom": "H109", "isotope": "H-1", "isotropic": 69.3, "principal_values": [62.6, 66.4, 79.1]}, {"atom": "Si78", "isotope": "Si-29", "isotropic": -39.5, "principal_values": [-51.6, -34.0, -32.8]}], "localised_orbitals": [{"eV": 0.37, "spin": "down", "filling": 0.0, "share_on_the_near_atoms": 0.7, "largest_shares": {"Si94": 0.34, "H109": 0.07, "Si102": 0.06}}], "included_correction_for_periodic_images_eV": 0.01}, {"charge": "0", "net_spin_moment_mu_B": 0, "atoms": [{"atom": "Cl209", "bonds_angstrom": {"Si99": 2.071}, "iao_charge": -0.26}, {"atom": "Cl210", "bonds_angstrom": {"Si98": 2.047}, "iao_charge": -0.26}, {"atom": "Si99", "bonds_angstrom": {"O190": 1.63, "Cl209": 2.071, "Ge91": 2.336, "Si92": 2.389}, "bond_angles_degrees": [97.5, 98.5, 98.8, 108.1, 116.9, 137.8], "iao_charge": 0.84, "iao_charge_in_the_clean_stack": 1.11}, {"atom": "Si98", "bonds_angstrom": {"O203": 1.636, "Cl210": 2.047, "Ge95": 2.276, "Si90": 2.327}, "bond_angles_degrees": [97.8, 101.5, 107.4, 107.4, 119.3, 120.8], "iao_charge": 0.81, "iao_charge_in_the_clean_stack": 1.08}], "distances_across_the_defect_angstrom": {"Si99–Si98": 4.13}, "new_bonds_angstrom": {"Si98–Cl210": 2.05, "Si99–Cl209": 2.07}, "largest_move_of_a_host_atom_angstrom": {"within 5 Å": 1.23, "beyond": 0.34}, "included_correction_for_periodic_images_eV": 0.0, "near_atoms_angstrom": {"Cl210": [1.37, -0.05, 0.31], "Cl209": [-1.51, -0.11, 0.35], "Si99": [-1.59, 1.23, -1.23], "Si98": [1.77, -1.18, -1.35], "O108": [-0.61, -2.81, -0.9], "O200": [1.92, 2.24, 1.59], "Si90": [0.1, -2.44, -2.37], "O190": [-2.36, 2.43, -0.45], "Si92": [-0.06, 2.54, -2.51], "O203": [2.82, -2.22, -0.67], "O166": [-1.29, -0.4, 3.42], "Ge91": [-2.85, -0.06, -2.71], "Ge95": [2.98, 0.29, -2.61], "Si105": [2.47, 3.17, 0.36], "O188": [2.83, -2.24, 2.03], "Si131": [-3.41, 2.46, 0.79], "Si123": [3.72, -2.23, 0.7], "H109": [-4.18, -1.37, -0.13], "Si102": [-3.75, -1.83, -1.45], "Ge103": [4.0, 1.7, -0.83], "O191": [-4.26, 1.09, 0.9]}}], "higher_forms_with_the_passivant": {"charge +2": {"r²SCAN": [{"eV_higher": 0.25, "net_spin_moment_mu_B": 0, "new_bonds_angstrom": {"Ge91–H109": 1.68, "Si98–Cl209": 2.27, "Si99–Cl209": 2.19, "Si102–Cl210": 2.05}, "broken_bonds_angstrom": {"Ge91–Si102": 3.09}}]}, "charge +1": {"r²SCAN": [{"eV_higher": 0.14, "net_spin_moment_mu_B": 1, "new_bonds_angstrom": {"Si98–Cl209": 2.27, "Si99–Cl209": 2.16, "Si99–Cl210": 2.04}, "broken_bonds_angstrom": {"Si92–Si99": 3.49}}]}, "charge 0": {"r²SCAN": [{"eV_higher": 0.26, "net_spin_moment_mu_B": 0, "new_bonds_angstrom": {"Si97–Cl210": 2.37, "Si98–Cl209": 2.22, "Si99–Cl209": 2.22}}, {"eV_higher": 0.47, "net_spin_moment_mu_B": 0, "new_bonds_angstrom": {"Si98–Cl209": 2.04, "Si99–Cl210": 2.05}}]}}, "run_times": ["r²SCAN relaxation in our DFT code, 12 runs (207 to 208 atoms): 37 to 390 s each on 16 vCPUs (AMD EPYC, Intel Xeon).", "search of the defect's forms with the learned potential PET-MAD, 4 runs (207 to 209 atoms): 164 to 278 s each on 16 vCPUs (AMD EPYC, Intel Xeon).", "r²SCAN single point with a search for lower states in our DFT code, 2 runs (207 to 208 atoms): 97 to 102 s each on 16 vCPUs (AMD EPYC).", "r²SCAN rough single points on the proposed forms in our DFT code, 10 runs (207 to 209 atoms): 27 to 108 s each on 16 vCPUs (AMD EPYC, AMD EPYC 9755, Intel Xeon 6975P-C).", "relaxations with a learned potential, and not DFT, 8 runs (207 to 209 atoms): 7 to 10 s each on one shared H100.", "HSE06 relaxation in our DFT code (208 atoms): 221 s on 16 vCPUs (AMD EPYC).", "HSE06 single point with a search for lower states in our DFT code, 4 runs (208 to 209 atoms): 30 to 34 s each on one H100.", "HSE06 relaxation in our DFT code (207 atoms): 17 s on one H200.", "HSE06 single point with a search for lower states in our DFT code (207 atoms): 34 s on one H200.", "HISS single point with a search for lower states in our DFT code, 2 runs (207 to 208 atoms): 49 to 58 s each on one H200.", "TASK single point with a search for lower states in our DFT code, 2 runs (207 to 208 atoms): 91 to 122 s each on 16 vCPUs (AMD EPYC, Intel Xeon).", "r²SCAN relaxation in our DFT code, 20 runs (208 to 209 atoms): 11 to 19 s each on one H100.", "r²SCAN single point with a search for lower states in our DFT code, 4 runs (209 atoms): 11 to 12 s each on one H100.", "HSE06 relaxation in our DFT code, 4 runs (209 atoms): 14 to 34 s each on one H100.", "HISS single point with a search for lower states in our DFT code, 3 runs (209 atoms): 45 to 46 s each on one H100.", "TASK single point with a search for lower states in our DFT code, 3 runs (209 atoms): 11 to 13 s each on one H100."]}